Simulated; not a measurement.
{"formula": "TiCu2P", "space_group": "I4_1/amd", "property": "optical response and colour of a metal", "method": {"name": "r²SCAN", "program": "dft", "known_error": "In our tests on 21 metals, its reflectance near 633 nm missed the measured one by 4 percentage points in the median, but by 19 to 28 in copper, TiN and AuAl₂, and in an earlier test by 38 in VN."}, "notes": ["The spectrum is that of independent particles, without local fields or spin–orbit coupling. The free electrons' damping isn't calculated, but taken as 0.1 eV. The transitions between bands are smeared by 0.1 eV, and their lifetimes, which would smooth peaks and dips, are left out.", "A reflectance is a flat surface's at normal incidence, and the colour is that of its mirror reflection in daylight. They and ε are means over polarisations. The film is free-standing and has that mean ε, and the sunlight is AM1.5G. The sphere is far smaller than the wavelength, and a value for a range is a mean over photon energy.", "r²SCAN puts the filled d bands of Cu too high, so any transitions from them begin too low, in a true metal by some tenths of an eV.", "The lowest plasmon is taken as the first energy at which ε₁ rises through zero with an ε₂ under 2, or under 5 if that zero is sharp. The strongest peak of energy loss can lie far higher. Over 8 eV ε₁ often grazes zero, so the plasmon can be many eV wide, and another zero could have counted. Its energy hasn't been tested against measurement."], "structure": {"origin_choice": 2, "cell": {"a": 3.499, "c": 33.213}, "sites": [["Ti", "8e", 0, 0.25, 0.097], ["Cu", "8e", 0, 0.25, 0.2797], ["Cu", "8e", 0, 0.25, 0.7773], ["P", "8e", 0, 0.25, 0.172]], "relaxed_in": "r²SCAN", "starting_structure": "a calculated one from the Materials Project"}, "values": {"unscreened_plasma_energy_of_free_electrons_eV": 3.16, "least_unscreened_plasma_energy_over_polarisations_eV": 2.67, "polarisation_of_plasmon_and_onset": "across c", "lowest_plasmon_eV": 18.88, "interband_onset_eV": null, "reflectance_percent": {"450 nm": 49, "550 nm": 53, "633 nm": 54, "650 nm": 54}, "permittivity_at_633_nm": {"ε1": 2.8, "ε2": 22}, "interband_ε2": {"0.5 eV": 69, "0.75 eV": 54, "1 eV": 27, "1.25 eV": 20, "1.5 eV": 20, "2 eV": 22, "3 eV": 13, "5 eV": 8.0}, "colour_CIELAB": {"L*": 78, "a*": 0, "b*": 4, "C*": 4}, "sunlight_absorbed_by_an_opaque_piece_percent": 45, "daylight_through_a_10_nm_film_percent": 23, "width_of_hyperbolic_range_eV": 0.0, "absorption_of_a_small_sphere_in_water_um2_per_um3": {"400 to 700 nm": 15, "700 to 1350 nm": 5.9}, "mean_interband_ε2_from_800_to_2500_nm": 35}, "ground_state": {"method": "r²SCAN", "program": "dft", "energy_above_hull_meV_per_atom": 27, "magnetic_order": "none"}, "notes_on_the_results": {"notes": ["The DFT code found the electrons' ground state again for the spectrum, with its own PAW datasets, at the structure that an earlier build had relaxed. The spectrum's ε₁ includes, at each photon energy, the part from the empty bands above those that are summed, and from the atoms' cores where their datasets allow that.", "The free electrons' plasma energy is 3.16 eV (3.4 across c and 2.7 along c). The plasmon is given for light polarised across c, where the crystal conducts best. That polarisation's ε₁ first rises through zero at 0.59 eV, but with an ε₂ of 59 that is too damped to count as a plasmon. The lowest zero that is sharp, or has little loss, is the plasmon at 18.88 eV.", "Up to 8 eV, the mean ε₂ of the transitions between bands has a local peak of 9.2 at 5.9 eV. For light polarised across c, the ε₂ of the transitions between bands is already over 1 at 0.3 eV, the lowest energy that is looked at, so no onset is given. A clear window, in which it stays under 1 just above the plasmon, is looked for only where the plasmon lies under 5 eV.", "The absorption of a small sphere of it in water has no strong, clear peak between 0.5 and 5 eV, but rises to 49 μm² per μm³ by 5 eV. The sphere's plasmon needs ε₁ near −3.5 and a small ε₂.", "From 3.20 eV to 4.68 eV, ε₁ is negative for one polarisation and positive for another, and that is the widest of several such stretches. But to count as hyperbolic it has to be larger in size than ε₂ in both, and no such range is 0.05 eV wide. Within that stretch it comes nearest at 4.32 eV, where ε is −1.2 + 8.0i across c and 1.3 + 8.6i along c."]}, "run_times": {"this_property": ["r²SCAN single point with independent-particle optics (16 atoms, 324 k-points, 87 empty bands, k·p interpolation between 162 of the k-points): 26 s on 16 vCPUs (Intel Xeon)."]}}